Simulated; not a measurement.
{"formula": "ZrCr2", "space_group": "Fd-3m", "property": "relaxed structure and ground state", "method": {"name": "revPBE", "program": "dft", "in_general": "The crystal is relaxed with density functional theory in a plane-wave PAW code, using revPBE, a GGA functional, with spin. DFT starts from a learned potential's guess (PET-MAD or PET-OMat) where that lies near the starting structure, and from the starting structure too where the guess goes far. A few collinear magnetic orders are tried wherever a moment survives, and the relaxation keeps the starting symmetry unless such an order lowers it. All this is at 0 K, for perfectly ordered crystals, without zero-point energy, spin–orbit coupling, a Hubbard U or long-range dispersion forces."}, "values": {"volume_Å3_per_atom": 15.37, "density_g_per_cm3": 7.03, "formation_energy_eV_per_atom": -0.032, "band_gap_eV": 0.0, "magnetic_order": "none"}, "structure": {"origin_choice": 2, "cell": {"a": 7.172}, "sites": [["Zr", "8a", 0.125, 0.125, 0.125], ["Cr", "16d", 0.5, 0.5, 0.5]], "relaxed_in": "revPBE", "starting_structure": "a measured one from the Crystallography Open Database", "before_relaxation": {"space_group": "Fd-3m", "origin_choice": 2, "cell": {"a": 7.215}, "sites": [["Zr", "8a", 0.125, 0.125, 0.125], ["Cr", "16d", 0.5, 0.5, 0.5]]}}, "measured": ["Measured at an unlisted temperature: a = 7.215 Å (Doklady Akademii Nauk SSSR 161, 1378, 1965; COD 1524738). The relaxed volume is 1.8% smaller."], "notes_on_the_results": {"notes": ["Relaxed ZrCr₂: space group Fd-3m, 6 atoms in the primitive cell, 15.37 Å³ per atom, 7.03 g/cm³", "Neighbours: Zr has 12 Cr at 2.97 Å and 4 Zr at 3.11 Å. Cr has 6 Cr at 2.54 Å and 6 Zr at 2.97 Å [icosahedron].", "Formation energy: −0.032 eV per atom, from hcp Zr (space group P6_3/mmc) and antiferromagnetic bcc Cr (space group Im-3m).", "Magnetism: no moments. No lower state came from starting with parallel or opposed spins.", "Band gap (revPBE): none, so it is a metal. The density of states at the Fermi level, averaged over about 0.1 eV, is 0.61 per eV per atom."]}, "run_times": {"this_calculation": ["revPBE single point, 18 runs: from 4 s (6 atoms, 5×5×5 k-mesh, spin-polarised) to 73 s (12 atoms, 216 k-points, spin-polarised, light settings) on 4 vCPUs (Intel Xeon), summing to 6.4 min.", "revPBE relaxation, 3 runs (6 atoms): from 6 s (432 k-points, 5 steps) to 19 s (7×7×7 k-mesh, spin-polarised, 6 steps) on 4 vCPUs (Intel Xeon), summing to 44 s.", "revPBE single point with band energies (6 atoms, 8×8×8 k-mesh, bands at 96 k-points): 7 s on 4 vCPUs (Intel Xeon).", "Together these used 29 vCPU-minutes."]}}